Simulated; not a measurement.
{"formula": "Gd3Ga5O12", "space_group": "Ia-3d", "property": "the elastic constants, and the bulk, shear and Young's moduli, in a hybrid", "method": {"name": "small strains in a hybrid, starting from the crystal as relaxed in r²SCAN0", "program": "dft", "run_in": "r²SCAN0", "as_run": ["The DFT code strained the relaxed crystal in r²SCAN0. Its stresses aren't corrected for its coarse k-mesh, since we make no such correction for a magnetic insulator."], "in_general": "The crystal is strained slightly along each independent direction, in the hybrid that relaxed it and its own magnetic order. Each cell's atoms are relaxed on a coarse k-mesh, and r²SCAN's change of stress on a fine one corrects for that, except in a magnetic or correlated insulator, or where a strain nearly closes r²SCAN's gap. The moduli are Hill's means at 0 K. The DFT code relaxes the crystal and each strained cell's atoms, and gives the stresses. Our own scripts combine them and fit the constants."}, "notes": ["The DFT code strained the relaxed crystal in r²SCAN0. Its stresses aren't corrected for its coarse k-mesh, since we make no such correction for a magnetic insulator."], "values": {"bulk_modulus_in_GPa": 185, "shear_modulus_in_GPa": 94, "Young's_modulus_in_GPa": 241}, "structure": {"cell": {"a": 12.312}, "sites": [["Gd", "24c", 0.125, 0, 0.25], ["Ga", "16a", 0, 0, 0], ["Ga", "24d", 0.375, 0, 0.25], ["O", "96h", 0.0291, 0.0536, 0.6491]], "relaxed_in": "r²SCAN0", "starting_structure": "a measured one from the Crystallography Open Database"}, "notes_on_the_results": {"notes": ["Elastic constants in GPa (atoms relaxed under strains of about 1%, averaged over magnetic domains): C₁₁ = 307, C₁₂ = 125, C₄₄ = 95.9.", "A polycrystal, by Hill's mean: bulk modulus 185 GPa, shear modulus 93.9 GPa, Young's modulus 241 GPa, Poisson's ratio 0.28."]}, "run_times": {"this_calculation": ["r²SCAN0 relaxation in a fixed cell for the elastic constants, 5 runs (80 atoms, 2 k-points, spin-polarised): from 12 min (3 steps) to 39 min (6 steps) on 32 vCPUs, summing to 2.6 h."]}}